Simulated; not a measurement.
{"formula": "U3TiSb5", "space_group": "P6_3/mcm", "property": "orbital make-up of the electronic states", "method": {"name": "r²SCAN+rVV10, with Löwdin's projections of the states", "program": "our DFT code", "known_error": "In our tests on 61 crystals, our DFT code and VASP agreed within 0.05 eV on a centre and 1 point on a share nine times in ten, but another choice of orbitals often changes a share by 10 to 60% of itself, and typically moves a centre by 0.1 eV, or by 0.3 for an early metal's d and 0.7 for a metal's p."}, "notes": ["Our DFT code projects the states on free atoms' orbitals, made orthogonal by Löwdin's method, and our own script averages over energy, so counts and shares are approximate.", "A shell's centre is the mean energy of the middle 80% of its filled states, over all its element's atoms, and its marks are the means around their 10% and 90% points. Its count includes its share of the bonds, so a formally empty shell has one too.", "Energies are from the Fermi level, and states are counted down to −12 eV, or −17 for U 6d, Ti 3d, Sb 5s and Sb 5p. A shell may have gaps between its marks, so its centre is a mean and needn't be a level. Weight in a distant band can pull a mark far out, and the centre too.", "In reality the 5f states of U are much changed by spin–orbit coupling and by correlation, which are left out, so their figures are only a rough guide.", "Densities of states are of both spins, and are converged to about 5%, except beside narrow peaks and in dips. Those at the Fermi level are averaged over about 0.1 eV, so beside a steep edge they take in its tail.", "The rest of the states lies in shells that aren't named, such as most elements' outer s, or in no orbital, as between the atoms. Most metals' empty p shells aren't projected on, so their neighbours' counts and shares take in part of that weight.", "The d shell of U is wide enough to take in part of the neighbours' states, so its weight in the filled states and at the Fermi level can be too high.", "These states are calculated without spin–orbit coupling, which would split Sb 5p.", "The remaining notes are on the crystal's structure and ground state.", "A partly filled 5f shell has several states in r²SCAN, and a calculation can end in one that is up to 0.1 eV per atom above the lowest, with another gap and another ranking of the magnetic orders. In our tests, r²SCAN's volumes for metals with moments on uranium ran from 4% too small to 7% too large.", "DFT can miss strong correlation in the 5f bands of uranium, so the real states at the Fermi level may be quite different.", "r²SCAN+rVV10 can give a metal moments that are too large, or that the real one lacks, and can choose the wrong order."], "caution": "The crystal's structure or ground state is in some doubt; see the notes after the results.", "values": {"filled_shells": {"U 6d": {"electrons_per_atom": 2.6, "centre_eV": null, "lower_mark_eV": null, "upper_mark_eV": -1.0}, "U 5f": {"electrons_per_atom": 3.1, "centre_eV": -0.84, "lower_mark_eV": -2.2, "upper_mark_eV": -0.3}, "Ti 3d": {"electrons_per_atom": 2.9, "centre_eV": -1.87, "lower_mark_eV": -4.8, "upper_mark_eV": -0.3}, "Sb 5s": {"electrons_per_atom": 1.5, "centre_eV": -9.66, "lower_mark_eV": -10.9, "upper_mark_eV": -6.7}, "Sb 5p": {"electrons_per_atom": 3.4, "centre_eV": -3.01, "lower_mark_eV": -5.1, "upper_mark_eV": -1.2}}, "states_at_the_fermi_level_per_eV_per_atom": 0.66, "mean_states_per_eV_per_atom_in_ranges_from_the_fermi_level": {"−1.5 to 0 eV": 0.94, "−0.3 to 0 eV": 0.68, "0 to 0.3 eV": 0.49, "0 to 1.5 eV": 1.48}, "shares_at_the_fermi_level_percent": {"U 5f": 50, "Sb 5p": 18, "Ti 3d": 15, "U 6d": 12, "Sb 5s": 1, "the rest": 3}, "states_at_the_fermi_level_per_eV_per_atom_of_its_element": {"U 6d": 0.23, "U 5f": 0.99, "Ti 3d": 0.91, "Sb 5s": 0.015, "Sb 5p": 0.22}}, "structure": {"cell": {"a": 9.236, "c": 6.137}, "sites": [["U", "6g", 0.3869, 0, 0.25], ["Ti", "2b", 0, 0, 0], ["Sb", "4d", "1/3", "2/3", 0], ["Sb", "6g", 0.7406, 0, 0.25]], "relaxed_in": "r²SCAN+rVV10", "starting_structure": "a calculated one from the Materials Project"}, "ground_state": {"method": "r²SCAN+rVV10", "program": "our DFT code", "energy_above_hull_meV_per_atom": 0, "magnetic_order": "ferromagnetic", "kind_of_order_is_decided_in_this_method": false}, "notes_on_the_results": {"notes": ["Part of U 6d lies far down, among the s bands, which pull its lower mark down to −9.5 eV, and can pull its centre too, which comes out at −3.61 eV, so neither is given as a value.", "Within 1.5 eV of the Fermi level the density of states, per eV and atom and averaged over about 0.1 eV, is highest (2.71) at +1.40 eV. Within 1.5 eV of the Fermi level it is lowest (0.46) at +0.15 eV.", "The remaining notes are on the crystal's structure and ground state.", "The ground state's moments on uranium are the spins alone, without the orbital moments that spin–orbit coupling brings. The real moments on uranium, and their order, may be quite different, and in many such metals they vanish.", "The magnetic order is undecided, since the lowest states are too close to rank with confidence."]}, "run_times": {"this_property": ["Our DFT code, r²SCAN+rVV10 single point with density of states (18 atoms, 288 k-points, 891-point k-mesh for the density of states, spin-polarised): 4.5 min on 16 vCPUs (Intel Xeon)."]}}